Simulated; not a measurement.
{"formula": "Gd4Zr3O12", "space_group": "P-1", "property": "relaxed structure and formation energy", "method": {"name": "r²SCAN", "program": "dft", "known_error": "On oxides and halides in our tests, it missed measured formation enthalpies by 0.07 eV per atom and volumes by 1% on average. Its competing phases and elements may have used any of our builds. Put on one zero, their energies agreed within 0.13 meV per atom in nine of ten, but about one magnetic run in fifty ended in another state."}, "notes": ["A learned potential took the relaxation's first steps, and DFT finished it. No distortion of lower symmetry was looked for, except any that an order of spins or orbitals brings, so the crystal may be unstable against one.", "The hull is built from a list of measured and predicted phases of these elements, in the same method. Most of those were relaxed by a learned potential and then loosely by DFT, which in a few left the potential's cell as it was.", "In our tests the cohesive energies of 22 transition metals missed by 0.4 eV per atom on average, and a compound carries its elements' errors in proportion.", "A label such as Gd1 counts that element's sites, in the structure's order.", "The formation energy is relative to ferromagnetic hcp Gd, ω-Zr (lower in r²SCAN than its usual form) and O₂ molecules.", "The gap in r²SCAN is typically 20 to 30% too narrow, by our tests.", "r²SCAN can choose the wrong magnetic order, or give one to a crystal that really has none."], "caution": "Some of these results are doubtful; see the notes after them.", "structure": {"cell": {"a": 6.422, "b": 6.518, "c": 12.87, "alpha": 99.2, "beta": 99.13, "gamma": 99.34}, "sites": [["Gd", "2i", 0.1152, 0.1327, 0.4005], ["Gd", "2i", 0.1917, 0.3887, 0.6819], ["Gd", "2i", 0.206, 0.3897, 0.1811], ["Gd", "2i", 0.3567, 0.6973, 0.9489], ["Zr", "2i", 0.1075, 0.1424, 0.9049], ["Zr", "2i", 0.3524, 0.6711, 0.448], ["Zr", "2i", 0.4901, 0.9928, 0.7464], ["O", "2i", 0.0612, 0.8344, 0.9618], ["O", "2i", 0.0684, 0.4113, 0.8431], ["O", "2i", 0.0926, 0.8176, 0.462], ["O", "2i", 0.0965, 0.4367, 0.3434], ["O", "2i", 0.1804, 0.0554, 0.7185], ["O", "2i", 0.187, 0.0316, 0.2046], ["O", "2i", 0.313, 0.3994, 0.0261], ["O", "2i", 0.3297, 0.4224, 0.5325], ["O", "2i", 0.4194, 0.0733, 0.9043], ["O", "2i", 0.4289, 0.7017, 0.2962], ["O", "2i", 0.4284, 0.685, 0.7788], ["O", "2i", 0.479, 0.1168, 0.41]], "relaxed_in": "r²SCAN", "before_relaxation": {"source": "a guess, made by putting other elements into another crystal's structure, and relaxing or resizing it with learned potentials", "space_group": "P-1", "cell": {"a": 6.421, "b": 6.507, "c": 12.893, "alpha": 99.23, "beta": 99.26, "gamma": 99.29}, "sites": [["Gd", "2i", 0.1151, 0.1335, 0.4013], ["Gd", "2i", 0.1921, 0.389, 0.6818], ["Gd", "2i", 0.2055, 0.3897, 0.1813], ["Gd", "2i", 0.3576, 0.6973, 0.9487], ["Zr", "2i", 0.1067, 0.1431, 0.9053], ["Zr", "2i", 0.3524, 0.6717, 0.448], ["Zr", "2i", 0.4905, 0.9933, 0.7463], ["O", "2i", 0.062, 0.8342, 0.9623], ["O", "2i", 0.0696, 0.4119, 0.8429], ["O", "2i", 0.0922, 0.8173, 0.4624], ["O", "2i", 0.0956, 0.4366, 0.3436], ["O", "2i", 0.181, 0.0544, 0.7169], ["O", "2i", 0.1858, 0.0308, 0.2043], ["O", "2i", 0.3125, 0.4017, 0.0269], ["O", "2i", 0.3301, 0.4228, 0.5329], ["O", "2i", 0.419, 0.0742, 0.904], ["O", "2i", 0.4273, 0.7008, 0.2957], ["O", "2i", 0.4294, 0.6852, 0.7787], ["O", "2i", 0.4787, 0.1156, 0.4101]]}}, "values": {"formation_energy_eV_per_atom": -3.757, "energy_above_hull_meV_per_atom": 11, "cohesive_energy_eV_per_atom": 7.3, "band_gap_eV": 4.38, "gap_is_direct": false, "least_direct_gap_eV": 4.43, "density_g_per_cm3": 7.06, "volume_Å3_per_atom": 13.56, "magnetic_order": "antiferromagnetic", "kind_of_order_is_decided_in_this_method": false, "net_moment_μB_per_formula_unit": 0.0, "dimensions_of_bonding": 3, "is_polar": false, "nearest_neighbours_Å": {"Zr–O": 2.07, "Gd–O": 2.22}, "neighbours": {"Gd1, Gd2, Gd3 and Gd4": "7 O at 2.22 to 2.63 Å", "Zr1": "7 O (6 at 2.07 to 2.24 and 1 at 2.51 Å)", "Zr2 and Zr3": "6 O at 2.07 to 2.21 Å", "O1, O8, O9 and O10": "2 Zr at 2.09 to 2.24 Å and 2 Gd at 2.24 to 2.59 Å", "O2, O3, O4, O7 and O11": "1 Zr at 2.07 to 2.19 Å and 3 Gd at 2.22 to 2.47 Å", "O5": "2 Zr at 2.08 and 2.51 Å and 2 Gd at 2.28 and 2.29 Å", "O6": "2 Zr at 2.11 and 2.19 Å and 2 Gd at 2.39 and 2.63 Å", "O12": "2 Zr at 2.08 and 2.12 Å (141° apart) and 1 Gd at 2.34 Å"}, "shortest_distances_of_other_pairs_Å": {"Zr–Zr": 3.45, "Gd–Zr": 3.51, "Gd–Gd": 3.55}, "lowest_mixture_of_other_formulas": [{"formula": "Gd2Zr2O7", "space_group": "Fd-3m", "share_of_atoms": 0.868, "formation_energy_eV_per_atom": -3.746, "structure_is_from": "the Materials Project"}, {"formula": "Gd2O3", "space_group": "Ia-3", "share_of_atoms": 0.132, "formation_energy_eV_per_atom": -3.722, "structure_is_from": "the Materials Project"}], "energy_above_that_mixture_meV_per_atom": -14}, "notes_on_the_results": {"notes": ["Through its 7 O, Gd1 shares edges with 4 Gd and 4 Zr, and corners with 1 Gd and 3 Zr. Through their 7 O, Gd2 to Gd4 each share edges with 5 Gd and 4 Zr, and corners with 1 Gd and 2 Zr. Through its 7 O, Zr1 shares edges with 7 Gd and 2 Zr, and corners with 2 Gd and 1 Zr. Through its 6 O, Zr2 shares edges with 5 Gd and 1 Zr, and corners with 3 Gd and 2 Zr (Zr–O–Zr 122 to 141°). Through its 6 O, Zr3 shares edges with 4 Gd and 1 Zr, and corners with 4 Gd and 3 Zr (Zr–O–Zr 122 to 141°).", "The crystal lies 11 meV per atom above another structure of this formula, one built by analogy with a form of Y₄Zr₃O₁₂, in space group P-1 too but with its atoms arranged differently. That structure has a formation energy of −3.768 eV per atom and 13.7 Å³ per atom, and is listed with 19 atoms in its primitive cell. On its own mesh of k-points, that structure's gap is 4.5 eV in r²SCAN (a full calculation may find another magnetic order, and a gap that differs by about 1 eV).", "The relaxed crystal is itself among the listed phases, one built by analogy with a form of Y₄Zr₃O₁₂.", "The magnetic order is undecided, since the lowest states are too close to rank with confidence.", "The band gap is indirect, from the zone-boundary point k = (0, 0.5, −0.5) to Γ. The least direct gap lies at a point near k = (0.29, 0.03, 0.2). Here k is in the reciprocal axes of the conventional cell."]}, "run_times": {"relaxation_and_ground_state": ["The learned potential PET-OMat, first guess at the structure, which DFT may not use (38 atoms): 12 s on 4 vCPUs (AMD EPYC).", "r²SCAN single point, 56 runs (spin-polarised): from 15 s (38 atoms, 24 k-points, light settings) to 2.2 min (38 atoms, 100 k-points) on 16 vCPUs (AMD EPYC), summing to 30 min.", "r²SCAN relaxation (38 atoms, 24 k-points, spin-polarised, 6 steps): 43 s on 16 vCPUs (AMD EPYC).", "r²SCAN single point with band energies, 2 runs (38 atoms, 100 k-points, spin-polarised): 3.1 min (bands at 74 k-points) and 3.6 min (bands at 107 k-points) on 16 vCPUs (AMD EPYC).", "Together these used 10 vCPU-hours."]}}